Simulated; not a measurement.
{"formula": "CuCoF4", "space_group": "Cmmm", "property": "surface energy and band edges", "of": {"face": "(1 1 0)", "terminations": ["F, with Co at 0.93 Å beneath it as cut", "F, with Cu at 0.92 Å beneath it as cut"]}, "method": {"name": "r²SCAN+U (U = 2.3 eV on Co) on a slab, with HSE06 for the band edges that are marked so", "program": "dft", "known_error": "Magnets with a gap are untested, and on ten faces of other crystals ionisation energies were on average 0.8 eV too low in r²SCAN and 0.4 eV off in HSE06, and up to 1.7 and 1.1 too low. No slab in those tests had a U."}, "notes": ["The slab was started in the crystal's magnetic order, and no other was tried at the face.", "The band edges are the crystal's own, and leave out the face's states in the gap, which either side may hold.", "The moments are sizes, for each element's outermost atoms, however deep those lie. Each is within a sphere whose radius is about 0.4 of its atom's shortest bond, so a change in that bond at the face changes the value by that alone.", "The cut breaks 6.7 Co–F (1.98 Å) and 6.7 Cu–F (1.89 Å) bonds per nm², for the two new faces together.", "The slab's two sides differ, so its energy and stress are their means, and any pair of numbers is in the order of the terminations.", "The slab is bare and stoichiometric. A learned potential (PET-OMat) chose its cut and starting positions, from which r²SCAN+U relaxed it, with its middle held. A reconstruction may have been missed.", "The remaining notes are on the crystal's structure and ground state.", "r²SCAN+U can choose the wrong magnetic order, or give one to a crystal that really has none."], "caution": "Some of these results are doubtful; see the notes after them.", "values": {"mean_surface_energy_J_per_m2": null, "ionisation_energy_eV": [6.96, 7.01], "electron_affinity_eV": [6.46, 6.51], "ionisation_energy_hse06_eV": [8.22, 8.06], "electron_affinity_hse06_eV": [5.19, 5.03], "empty_surface_states_below_conduction_bottom_eV": 0.32, "mean_tensile_surface_stress_averaged_over_directions_N_per_m": 1.9, "outer_atoms_move_out_from_slab_middle_A": [{"F": 0.17}, {"F": 0.2}], "moment_within_spheres_of_topmost_atoms_μB": [{"Co": 2.58, "Cu": 0.76}, {"Co": 2.61, "Cu": 0.74}], "their_moment_within_spheres_in_the_crystal_μB": [{"Co": 2.6, "Cu": 0.77}, {"Co": 2.6, "Cu": 0.77}]}, "structure": {"cell": {"a": 6.597, "b": 6.375, "c": 3.243}, "sites": [["Cu", "2a", 0, 0, 0], ["Co", "2c", 0.5, 0, 0.5], ["F", "4h", 0.2002, 0, 0.5], ["F", "4i", 0, 0.2969, 0]], "relaxed_in": "r²SCAN+U (U = 2.3 eV on Co)", "starting_structure": "a calculated one from the Open Quantum Materials Database", "slab": {"atoms": 30, "thickness_A": 22.9, "surface_cell": {"a": 3.24, "b": 4.59, "gamma": 90.0}}}, "ground_state": {"method": "r²SCAN+U", "program": "dft", "energy_above_hull_meV_per_atom": 19, "magnetic_order": "ferrimagnetic"}, "notes_on_the_results": {"notes": ["Relaxed in a learned potential, the crystal would itself distort in this face's cell. That may have lowered the surface energy by up to 0.07 J/m², so it isn't given as a value. The slab's free planes may have distorted too, so its other values are less sure.", "In HSE06 the crystal and the slab may have their open shells in different states, so its band edges are less sure.", "In the slab's middle, the orbitals that have a U started from the crystal's own filling. Near its faces they went on from a thinner slab's, which had started from that too. The free atoms were slightly shaken. Some or all of the outer Co ions ended in another filling than the crystal's. The outer ions' other fillings weren't searched, and one may lie lower.", "Another cut of this face, which the learned potential puts about as low or lower, wasn't calculated to the end or failed a check.", "The remaining notes are on the crystal's structure and ground state.", "The crystal has moments on Cu, which has no U, and in our tests on such compounds the gap in r²SCAN+U was typically a third of HSE06's."]}, "run_times": {"this_property": ["The learned potential PET-OMat, first guess at the structure, which DFT may not use (6 atoms): 6 s on 4 vCPUs (AMD EPYC).", "The learned potential PET-OMat, screening and relaxations of candidate slabs, 3 runs (at most 96 atoms): from 25 s (1 face) to 4.1 min (13 faces) on 16 vCPUs, summing to 5.2 min.", "r²SCAN+U relaxation in a fixed cell, 12 runs (spin-polarised): from 15 s (6 atoms, 504 k-points, 6 steps) to 3.7 min (30 atoms, 35 k-points, cell with vacuum, 7 steps) on 16 vCPUs, summing to 19 min.", "r²SCAN+U single point, 3 runs (6 atoms, spin-polarised): from 26 s (495 k-points) to 39 s (455 k-points) on 4 vCPUs (Intel Xeon), summing to 92 s.", "r²SCAN+U single point, 13 runs (spin-polarised): from 7 s (24 atoms, 12 k-points, cell with vacuum) to 4.5 min (30 atoms, 63 k-points, cell with vacuum) on 16 vCPUs, summing to 19 min.", "r²SCAN+U single point with band energies, 3 runs (spin-polarised, cell with vacuum): from 56 s (30 atoms, 63 k-points, bands at 53 k-points) to 6.3 min (60 atoms, 25 k-points, bands at 38 k-points) on 16 vCPUs, summing to 12 min.", "r²SCAN+U single point with band energies, 2 runs (6 atoms, bands at 1 k-point, spin-polarised): 11 s (128 k-points) and 14 s (250 k-points) on 4 vCPUs (Intel Xeon).", "HSE06 single point (6 atoms, 128 k-points, spin-polarised): 13 s on 16 vCPUs (AMD EPYC).", "HSE06 single point, 3 runs (spin-polarised, cell with vacuum): from 17 min (18 atoms, 20 k-points) to 48 min (36 atoms, 9 k-points) on 16 vCPUs (Intel Xeon), summing to 89 min.", "HSE06 single point, with its SCF unconverged (36 atoms, 9 k-points, spin-polarised, cell with vacuum): 10 min on 16 vCPUs (Intel Xeon).", "Together these used 41 vCPU-hours.", "These runs were for 4 cuts of its faces together."]}}